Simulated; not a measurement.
{"film": "amorphous In–W oxide (In:W = 5:1)", "defect": "one added H", "series": "Added H atoms in amorphous In–W oxide (In:W = 5:1), from site to site", "method": "Plane-wave PAW DFT in our DFT code, at the one k-point (¼, ¼, ¼) and at the film's own fixed lattice. r²SCAN found the structures, with the middle of a smooth cutoff at 330 eV in the searches and then at 540 eV. HSE06, DD-PBE0 and HISS are single points at those structures, at 510 eV. DD-PBE0 has 1/ε∞ = 0.258 of exact exchange, by the film's calculated ε∞, and HISS is a double range-separated hybrid. An even number of electrons was relaxed without spin, and then tested for a lower magnetic state in r²SCAN, but in the hybrids' single points only at saddles with a narrow gap, and where W has about a fifth or more of r²SCAN's highest filled level. \"HSE06, relaxed\" is no single point, but has each structure converged again in HSE06. At each charge DFT relaxed starting structures about the site, and for a full shell that stayed there a learned potential proposed more. The lowest form at the site was taken, which needn't be the lowest in the cell. Where hops were searched, it then settled, step by step, into any lower minimum that it reaches with its electrons kept, either over less than 0.2 eV or, if that minimum is no hop away, by a way no higher than its lowest hop. Values are for the settled form unless they say otherwise. No search was made for single electrons on one or two W ions, which r²SCAN may not hold. H was searched throughout one sphere, of radius 3.5 Å about an O, so its forms lie at different places. At +1 it's a hydroxyl. At −1 it was searched as H⁻ on metal, and separately as a hydroxyl beside two electrons that metals trap within 4.2 Å of the H, and a level takes the lower of those in each method unless it says otherwise. That second search mostly began by drawing two metals together as the O between them made way, or by making room for a lone pair on any Sn, Sb or Ge. It had no learned potential, hops or settling, so how fast its form arises is unknown, and charge 0 wasn't started from it. A hop moves an O or H by over 1.5 Å to another site, or changes what an H is bonded to. It keeps any trapped electrons at every minimum and saddle on its way, and in r²SCAN has a barrier back of at least 0.15 eV. Its barrier is r²SCAN's highest saddle over the start, with no zero-point energy or correction for images. Where it has several, those within 0.1 eV of that one were tested too, and some lower ones, as where its prefactor is large. Its rate adds the waiting time over any of them that lengthens the wait by a quarter or more in some method. An untested one may still be the slowest. A rate is along that one way, and counts no time in any minimum but the start. A hop's end may fall further. A single hop may be undone, so these aren't the activation energies of diffusion. Climbing-image nudged elastic bands (NEBs) ran towards the likeliest neighbouring minima. A saddle was sought at each hump, and any that converged was relaxed down both sides, until saddles, or NEBs with no hump, joined the two ends, or a few rounds had run. The lowest hops found are given, with each sort of end in turn. Rates are from harmonic transition-state theory with quantum modes and no thermal expansion, times Skodje and Truhlar's tunnelling factor for a parabolic barrier. A prefactor is one saddle's rate divided by exp(−barrier/kT), so it includes the zero-point energy, which the barrier leaves out. Every method's rate has r²SCAN's prefactor, in which any other mode within 15 cm⁻¹ of zero counts as 15. The modes are the whole cell's, at the lower cutoff. Structures and charges are r²SCAN's. A metal counts as bonded to O and to H within 2.65 and 2.45 Å for In and 2.55 and 2.25 Å for W. A bond to O is broken or made if it passes that by 0.15 Å on both sides. Coordinates are in Å from the O, the vacant site, the H or the middle of two H.", "film's_making": "The film is modelled by 6 cubic and periodic cells of 165 atoms, with no surface and no hydrogen of their own. They're fully oxidised (In at +3, W at +6), so no cation dopes them, and they have no carriers. A learned potential cooled each from a melt, at 30 K/ps from 1,900 to 700 K, at no pressure. Its cations began mixed at random, and cells so small can't show whether they would separate. r²SCAN relaxed the cells to zero pressure, though a cube keeps a shear stress, mostly of 1 to 2 GPa, and aged them: it put a vacancy (neutral, and +2) or a proton at each O, or a hydride beside each metal atom, relaxed, undid that and relaxed again, and kept forms that were over 0.04 eV lower with no O–O or metal–metal bond. A wider search can still find lower ones. A sputtered or ALD film isn't made so, and its structure may differ.", "known_errors": "A random sample of defects was repeated, across some tens of amorphous oxides of In or Sn with various other cations. At the same structures, 55 r²SCAN barriers differed in VASP by 0.04 eV (root mean square; 5% of their mean). Against the RPA at the same structures, 227 barriers differed by 14% of their mean in r²SCAN, 8% in HSE06, 7% in DD-PBE0 and 18% in HISS (root mean squares). On average r²SCAN's were 7% lower, and HISS's 7% higher. The following tests are of the same methods in amorphous In–Ga–Zn oxides, and not in this film. At 34 sites r²SCAN's search was repeated with twice the effort and another seed. Of their 50 lowest barriers, 37 stayed within 0.05 eV. The rest moved by a median of 24%, and three several-fold, mostly as the defect began in another form. At the full cutoff and with opposite finite differences, 12 hops' r²SCAN prefactors moved by 0.08 of a decade (root mean square; 20%), but the harmonic approximation itself wasn't tested. Converged again in cells eight times as large, in r²SCAN at the lower cutoff, 61 barriers moved by 0.10 eV (root mean square; 12% of their mean), and most where the defect rearranges the film widely. Nine more had saddles whose filled level lay over r²SCAN's conduction edge or within 0.3 eV of it, and at least four of those ionised. Even with their electrons kept at the defect, the nine fell by 25% on average (17% in HSE06 at those structures), and two by over 75%. ", "lab_check": "Nothing that this method gives for defects in this film has been checked against measurements. Against six measured amorphous oxides with Sn or Mg, HSE06's gaps were on average 31% too narrow, and HISS's and DD-PBE0's 12 and 15% off (root mean squares). What follows is of the same method in oxides of In, Ga and Zn alone. We found no measurement of single hops in a film, or of H⁻'s, so only H⁺'s long-range diffusion was tested. For H⁺ in crystalline In₂O₃, HSE06's diffusivity at 450 °C was 6 times the measured one, within our bar of 30 times, but its activation energy was 44% (0.21 eV) too high, which misses our bar of 25%. In amorphous InGaZnO₄, HSE06's diffusivity (a geometric mean of eight cells) was off from four measured ones by a factor of 12 (from the logarithms' root mean square), within the bar of 30, being about 12 times too low at 100 °C and 19 times too high at 400. Its activation energy was 54% (0.44 eV) over the slope through those four, which misses the bar of 25%, and the other methods' were 46 to 68% over. The search was widened after the first comparison, in which HSE06 had a factor of 14 and 61%. The four are from one study, by way of a later paper's figure, of films rich in H whose ratio we took to be 1:1:1, and don't lie on one line: deuterium's slope up to 200 °C is 0.89 eV, and H's from 300 °C is 1.29. In crystalline ZnO, where we set no bar as measured slopes disagree, HSE06's diffusivity at 300 °C was about 85 times two measured ones, which traps may lower. Models of films' anneals and transistors' drift that were built on like calculations have missed their tests against measurements.", "cell": {"atoms": "In50 W10 O105", "side_Å": 13.16, "film's_density_g/cm³": 6.73}, "site": "cell 4, site 127, an O that was chosen at random, apart from its cell's others", "charges": [{"charge": "+1", "start": {"hydrogen_is": "a hydroxyl", "hydrogen": [{"nearest_O_Å": 0.989, "next_O_Å": 1.72, "between_those_O_Å": 2.7, "nearest_O's_metals": "In at 2.16 Å (6 O), In at 2.17 Å (6 O), W at 2.25 Å (5 O)", "Bader_charge_e": 0.63}]}, "search": "30 relaxations at neighbouring places, 23 NEBs and 25 saddles, after pooling with another search in this cell", "hops": [{"hop": "the proton moves to another O", "saddles_on_the_way": 3, "H_moves_Å": [2.31], "film's_change": {"furthest_move": "O by 1.31 Å", "move_over_0.5_Å": "4 O", "bonds_broken": "2 In–O", "bonds_made": "5 In–O"}, "saddle": {"its_unstable_mode_moves_most": "H", "hydrogen": [{"nearest_O_Å": 0.974, "next_O_Å": 2.06, "between_those_O_Å": 2.8, "nearest_O's_metals": "W at 2.01 Å (5 O), In at 2.03 Å (5 O)", "Bader_charge_e": 0.63}], "atoms_within_3.5_Å_of_the_moving_H_xyz": "H 0.00 0.00 0.00; O -0.57 0.07 0.79; O 1.39 1.30 -0.79; W -0.97 2.03 1.02; O -1.37 -0.96 -1.85; In -0.69 -1.54 2.03; O -2.24 1.54 -0.37; O 0.40 -2.78 0.07; O 2.21 -1.07 1.39; In 2.84 -0.18 -0.51; O 0.68 2.17 1.80; In 0.43 -2.17 -2.16; O 2.42 -1.73 -1.76", "imaginary_wavenumber_cm⁻¹": 359}, "end": {"hydrogen_is": "a hydroxyl", "hydrogen": [{"nearest_O_Å": 0.977, "next_O_Å": 1.87, "between_those_O_Å": 2.79, "nearest_O's_metals": "In at 2.13 Å (5 O), In at 2.13 Å (5 O)", "Bader_charge_e": 0.61}]}, "end_over_the_start_eV": {"r²SCAN": 0.2, "HSE06": 0.21, "DD-PBE0": 0.21, "HISS": 0.16, "HSE06, relaxed": 0.22}, "barrier_eV": {"r²SCAN": 0.96, "HSE06": 0.97, "DD-PBE0": 0.97, "HISS": 0.98, "HSE06, relaxed": 0.98}, "barrier's_range_across_methods": {"eV": 0.01, "percent_of_their_mean": 1}, "zero-point_change_eV": -0.03, "rates": {"100 °C": {"prefactor_THz": 19.0, "log10_of_the_rate_per_second": {"r²SCAN": 0.3, "HSE06": 0.2, "DD-PBE0": 0.1, "HISS": 0.1, "HSE06, relaxed": 0.1}, "range_in_decades": 0.2, "H's_rate_over_D's": 1.5}, "250 °C": {"prefactor_THz": 18.0, "log10_of_the_rate_per_second": {"r²SCAN": 4.0, "HSE06": 3.9, "DD-PBE0": 3.9, "HISS": 3.8, "HSE06, relaxed": 3.9}, "range_in_decades": 0.1, "H's_rate_over_D's": 1.4}, "400 °C": {"prefactor_THz": 18.0, "log10_of_the_rate_per_second": {"r²SCAN": 6.0, "HSE06": 6.0, "DD-PBE0": 6.0, "HISS": 5.9, "HSE06, relaxed": 6.0}, "range_in_decades": 0.1, "H's_rate_over_D's": 1.4}}}, {"hop": "the proton moves to another O", "saddles_on_the_way": 1, "H_moves_Å": [2.49], "film's_change": {"furthest_move": "O by 1.47 Å", "move_over_0.5_Å": "3 O and 1 In", "bonds_broken": "1 In–O", "bonds_made": "2 In–O"}, "saddle": {"its_unstable_mode_moves_most": "H", "hydrogen": [{"nearest_O_Å": 1.131, "next_O_Å": 1.32, "between_those_O_Å": 2.42, "nearest_O's_metals": "In at 2.11 Å (6 O), In at 2.22 Å (5 O), W at 2.27 Å (5 O)", "Bader_charge_e": 0.62}], "atoms_within_3.5_Å_of_the_moving_H_xyz": "H 0.00 0.00 0.00; O 0.37 0.81 -0.70; O -0.76 -0.67 0.85; In -1.68 0.70 -1.19; O 2.44 -0.65 0.10; O 1.16 1.48 1.76; W 2.30 1.11 0.46; In -0.49 0.43 2.58; O -1.47 -1.31 -1.88; In 0.71 2.28 -2.32; In -2.72 -1.43 1.29; O -3.37 -0.13 -0.27; O 1.66 -1.68 -2.52; O 2.41 2.35 -0.87", "imaginary_wavenumber_cm⁻¹": 530}, "end": {"hydrogen_is": "a hydroxyl", "hydrogen": [{"nearest_O_Å": 0.973, "next_O_Å": 2.04, "between_those_O_Å": 2.95, "nearest_O's_metals": "In at 2.13 Å (6 O), In at 2.23 Å (6 O), In at 2.41 Å (6 O)", "Bader_charge_e": 0.61}]}, "end_over_the_start_eV": {"r²SCAN": 0.5, "HSE06": 0.51, "DD-PBE0": 0.5, "HISS": 0.45, "HSE06, relaxed": 0.48}, "barrier_eV": {"r²SCAN": 1.06, "HSE06": 1.12, "DD-PBE0": 1.12, "HISS": 1.15, "HSE06, relaxed": 1.1}, "barrier's_range_across_methods": {"eV": 0.09, "percent_of_their_mean": 8}, "zero-point_change_eV": -0.11, "rates": {"100 °C": {"prefactor_THz": 46.0, "log10_of_the_rate_per_second": {"r²SCAN": -0.7, "HSE06": -1.4, "DD-PBE0": -1.4, "HISS": -1.9, "HSE06, relaxed": -1.2}, "range_in_decades": 1.2, "H's_rate_over_D's": 3.4}, "250 °C": {"prefactor_THz": 18.0, "log10_of_the_rate_per_second": {"r²SCAN": 3.0, "HSE06": 2.5, "DD-PBE0": 2.5, "HISS": 2.1, "HSE06, relaxed": 2.6}, "range_in_decades": 0.9, "H's_rate_over_D's": 2.4}, "400 °C": {"prefactor_THz": 11.0, "log10_of_the_rate_per_second": {"r²SCAN": 5.1, "HSE06": 4.7, "DD-PBE0": 4.7, "HISS": 4.4, "HSE06, relaxed": 4.8}, "range_in_decades": 0.7, "H's_rate_over_D's": 2.0}}}, {"hop": "the proton moves to another O", "saddles_on_the_way": 1, "H_moves_Å": [2.29], "film's_change": {"furthest_move": "O by 0.33 Å", "bonds_made": "1 In–O"}, "saddle": {"its_unstable_mode_moves_most": "H", "hydrogen": [{"nearest_O_Å": 1.216, "next_O_Å": 1.24, "between_those_O_Å": 2.45, "nearest_O's_metals": "W at 2.05 Å (6 O), In at 2.13 Å (6 O), In at 2.43 Å (6 O)", "Bader_charge_e": 0.61}], "atoms_within_3.5_Å_of_the_moving_H_xyz": "H 0.00 0.00 0.00; O -0.44 -0.45 -1.04; O 0.27 0.48 1.11; In 0.15 2.36 0.15; O 1.23 -2.03 0.00; O 1.52 1.43 -1.19; In -1.74 0.31 1.68; W -0.59 -2.38 -0.38; O -1.85 1.66 -0.38; O -1.94 -1.54 0.51; In 1.42 -0.71 -2.05; In -2.22 0.74 -2.20; O 2.07 -0.87 2.46; W 1.81 0.92 2.68; O 0.19 -2.54 -2.21; O 1.93 2.37 1.55", "imaginary_wavenumber_cm⁻¹": 1014}, "end": {"hydrogen_is": "a hydroxyl", "hydrogen": [{"nearest_O_Å": 0.977, "next_O_Å": 1.74, "between_those_O_Å": 2.55, "nearest_O's_metals": "W at 2.15 Å (6 O), In at 2.18 Å (6 O), In at 2.32 Å (6 O)", "Bader_charge_e": 0.6}]}, "end_over_the_start_eV": {"r²SCAN": 0.74, "HSE06": 0.67, "DD-PBE0": 0.67, "HISS": 0.63, "HSE06, relaxed": 0.67}, "barrier_eV": {"r²SCAN": 1.11, "HSE06": 1.09, "DD-PBE0": 1.1, "HISS": 1.15, "HSE06, relaxed": 1.08}, "barrier's_range_across_methods": {"eV": 0.07, "percent_of_their_mean": 6}, "zero-point_change_eV": -0.08, "rates": {"100 °C": {"prefactor_THz": 48.0, "log10_of_the_rate_per_second": {"r²SCAN": -1.3, "HSE06": -1.1, "DD-PBE0": -1.2, "HISS": -1.9, "HSE06, relaxed": -1.0}, "range_in_decades": 0.9, "H's_rate_over_D's": 4.7}, "250 °C": {"prefactor_THz": 16.0, "log10_of_the_rate_per_second": {"r²SCAN": 2.5, "HSE06": 2.7, "DD-PBE0": 2.6, "HISS": 2.1, "HSE06, relaxed": 2.8}, "range_in_decades": 0.6, "H's_rate_over_D's": 2.9}, "400 °C": {"prefactor_THz": 9.2, "log10_of_the_rate_per_second": {"r²SCAN": 4.7, "HSE06": 4.8, "DD-PBE0": 4.7, "HISS": 4.4, "HSE06, relaxed": 4.8}, "range_in_decades": 0.5, "H's_rate_over_D's": 2.3}}}, {"hop": "the proton moves to another O", "saddles_on_the_way": 1, "H_moves_Å": [1.35], "film's_change": {"furthest_move": "O by 1.22 Å", "move_over_0.5_Å": "6 O", "bonds_broken": "1 In–O", "bonds_made": "5 In–O"}, "saddle": {"its_unstable_mode_moves_most": "H", "hydrogen": [{"nearest_O_Å": 1.213, "next_O_Å": 1.25, "between_those_O_Å": 2.4, "nearest_O's_metals": "In at 2.22 Å (5 O), In at 2.27 Å (6 O), In at 2.35 Å (6 O), In at 2.46 Å (6 O)", "Bader_charge_e": 0.62}], "atoms_within_3.5_Å_of_the_moving_H_xyz": "H 0.00 0.00 0.00; O 0.54 0.40 -1.01; O -0.67 0.14 1.05; In -0.90 1.98 -0.05; O 0.11 -2.43 -0.19; O 0.96 1.95 1.47; O -1.73 -1.21 -1.63; In 0.35 -1.51 -2.22; W 0.73 0.55 2.65; O 0.99 -1.24 2.44; In 2.63 1.08 -0.68; In -2.71 -0.13 1.52; O -2.83 1.19 -0.55; W -1.73 -2.80 -0.53; O 3.18 0.19 1.11", "imaginary_wavenumber_cm⁻¹": 1064}, "end": {"hydrogen_is": "a hydroxyl", "hydrogen": [{"nearest_O_Å": 0.982, "next_O_Å": 2.05, "between_those_O_Å": 2.74, "nearest_O's_metals": "In at 2.23 Å (5 O), In at 2.32 Å (6 O), In at 2.38 Å (6 O)", "Bader_charge_e": 0.62}]}, "end_over_the_start_eV": {"r²SCAN": 0.91, "HSE06": 0.93, "DD-PBE0": 0.92, "HISS": 0.9, "HSE06, relaxed": 0.91}, "barrier_eV": {"r²SCAN": 1.13, "HSE06": 1.21, "DD-PBE0": 1.22, "HISS": 1.31, "HSE06, relaxed": 1.17}, "barrier's_range_across_methods": {"eV": 0.19, "percent_of_their_mean": 15}, "zero-point_change_eV": -0.12, "rates": {"100 °C": {"prefactor_THz": 200.0, "log10_of_the_rate_per_second": {"r²SCAN": -0.9, "HSE06": -2.1, "DD-PBE0": -2.2, "HISS": -3.4, "HSE06, relaxed": -1.5}, "range_in_decades": 2.5, "H's_rate_over_D's": 4.4}, "250 °C": {"prefactor_THz": 57.0, "log10_of_the_rate_per_second": {"r²SCAN": 2.9, "HSE06": 2.1, "DD-PBE0": 2.0, "HISS": 1.1, "HSE06, relaxed": 2.5}, "range_in_decades": 1.8, "H's_rate_over_D's": 2.9}, "400 °C": {"prefactor_THz": 31.0, "log10_of_the_rate_per_second": {"r²SCAN": 5.0, "HSE06": 4.4, "DD-PBE0": 4.3, "HISS": 3.7, "HSE06, relaxed": 4.7}, "range_in_decades": 1.4, "H's_rate_over_D's": 2.3}}}]}, {"charge": "−1", "start": {"hydrogen_is": "H on metal", "hydrogen": [{"nearest_O_Å": 2.211, "its_metals": "In at 1.89 Å (5 O), In at 1.96 Å (4 O)", "Bader_charge_e": -0.4}]}, "search": "22 relaxations at neighbouring places, 14 NEBs and 15 saddles", "ionising": "It can give electrons to the conduction band, as it becomes a hydroxyl. In r²SCAN the lowest such way found has its top 0.44 eV over the start. That is only an upper bound, and has no rate, since the band lies well over its true edge at this k-point. That way is lower than any hop that was found at this charge, so in r²SCAN it would probably ionise first.", "hops": [{"hop": "H moves among the metals", "saddles_on_the_way": 2, "H_moves_Å": [3.13], "film's_change": {"furthest_move": "O by 0.98 Å", "move_over_0.5_Å": "2 O and 3 In", "bonds_broken": "5 In–O", "bonds_made": "4 In–O"}, "saddle": {"its_unstable_mode_moves_most": "H", "hydrogen": [{"nearest_O_Å": 2.212, "its_metals": "In at 1.73 Å (4 O), In at 2.36 Å (5 O)", "Bader_charge_e": -0.33}], "atoms_within_3.5_Å_of_the_moving_H_xyz": "H 0.00 0.00 0.00; In 0.34 0.24 1.68; O -0.06 0.65 -2.11; O -1.67 -1.19 -1.14; In 0.13 -2.32 -0.45; O 1.04 2.04 0.84; O -0.66 -1.83 1.55; O 2.03 -1.56 -0.49; In 1.85 -0.54 -2.37; W -1.87 0.19 -2.45; In -2.68 -1.53 0.78; O -2.55 1.65 1.37; O 1.78 -0.92 2.75", "imaginary_wavenumber_cm⁻¹": 101}, "end": {"hydrogen_is": "H on metal", "hydrogen": [{"nearest_O_Å": 2.199, "its_metals": "In at 1.74 Å (5 O), In at 2.31 Å (5 O)", "Bader_charge_e": -0.34}]}, "end_over_the_start_eV": {"r²SCAN": 0.17, "HSE06": -0.05, "DD-PBE0": -0.05, "HISS": -0.22, "HSE06, relaxed": -0.06}, "barrier_eV": {"r²SCAN": 0.54, "HSE06": 0.51, "DD-PBE0": 0.51, "HISS": 0.53, "HSE06, relaxed": 0.51}, "barrier's_range_across_methods": {"eV": 0.03, "percent_of_their_mean": 5}, "zero-point_change_eV": -0.01, "rates": {"100 °C": {"prefactor_THz": 4.5, "log10_of_the_rate_per_second": {"r²SCAN": 5.4, "HSE06": 5.8, "DD-PBE0": 5.7, "HISS": 5.5, "HSE06, relaxed": 5.8}, "range_in_decades": 0.4, "H's_rate_over_D's": 1.0}, "250 °C": {"prefactor_THz": 4.9, "log10_of_the_rate_per_second": {"r²SCAN": 7.5, "HSE06": 7.8, "DD-PBE0": 7.8, "HISS": 7.6, "HSE06, relaxed": 7.8}, "range_in_decades": 0.3, "H's_rate_over_D's": 1.0}, "400 °C": {"prefactor_THz": 5.1, "log10_of_the_rate_per_second": {"r²SCAN": 8.7, "HSE06": 8.9, "DD-PBE0": 8.9, "HISS": 8.8, "HSE06, relaxed": 8.9}, "range_in_decades": 0.2, "H's_rate_over_D's": 1.0}}}, {"hop": "from H on metal to a hydroxyl", "saddles_on_the_way": 1, "H_moves_Å": [2.14], "film's_change": {"furthest_move": "O by 0.58 Å", "move_over_0.5_Å": "1 O", "bonds_broken": "1 In–O"}, "saddle": {"its_unstable_mode_moves_most": "H", "hydrogen": [{"nearest_O_Å": 1.513, "its_metals": "In at 1.75 Å (3 O), In at 2.26 Å (5 O)", "Bader_charge_e": -0.14}], "atoms_within_3.5_Å_of_the_moving_H_xyz": "H 0.00 0.00 0.00; O -0.02 -1.51 -0.09; In 1.15 1.27 0.32; In -1.99 -0.78 -0.72; O -0.89 -0.32 -2.55; In 0.83 -1.65 -2.01; O 2.50 -0.09 1.31; In -1.10 0.43 2.60; In 1.21 -2.05 1.58; O 0.15 2.01 2.06; O -2.66 -0.08 1.19; O 2.51 -0.47 -1.84; O -1.88 2.55 -0.08; O -0.37 -1.48 2.82; O 1.63 2.76 -0.96", "imaginary_wavenumber_cm⁻¹": 856}, "end": {"hydrogen_is": "a hydroxyl", "hydrogen": [{"nearest_O_Å": 0.984, "next_O_Å": 2.63, "between_those_O_Å": 3.13, "nearest_O's_metals": "In at 2.18 Å (5 O), In at 2.23 Å (6 O), In at 2.43 Å (5 O)", "Bader_charge_e": 0.42}], "trapped_electrons": {"of_the_highest_filled_level": "In with 3 O has 23% (and gains 0.81 e)"}}, "end_over_the_start_eV": {"r²SCAN": 0.67, "HSE06": 0.53, "DD-PBE0": 0.56, "HISS": 0.73}, "barrier_eV": {"r²SCAN": 1.37, "HSE06": 1.31, "DD-PBE0": 1.33, "HISS": 1.4, "HSE06, relaxed": 1.29}, "barrier's_range_across_methods": {"eV": 0.11, "percent_of_their_mean": 8}, "zero-point_change_eV": -0.05, "rates": {"100 °C": {"prefactor_THz": 180.0, "log10_of_the_rate_per_second": {"r²SCAN": -4.2, "HSE06": -3.4, "DD-PBE0": -3.6, "HISS": -4.7, "HSE06, relaxed": -3.2}, "range_in_decades": 1.5, "H's_rate_over_D's": 2.2}, "250 °C": {"prefactor_THz": 120.0, "log10_of_the_rate_per_second": {"r²SCAN": 0.9, "HSE06": 1.5, "DD-PBE0": 1.3, "HISS": 0.6, "HSE06, relaxed": 1.6}, "range_in_decades": 1.0, "H's_rate_over_D's": 1.7}, "400 °C": {"prefactor_THz": 110.0, "log10_of_the_rate_per_second": {"r²SCAN": 3.8, "HSE06": 4.2, "DD-PBE0": 4.1, "HISS": 3.5, "HSE06, relaxed": 4.3}, "range_in_decades": 0.8, "H's_rate_over_D's": 1.6}}, "notes": ["At the end, relaxing in HSE06 led to another structure, with a move of 1.2 Å, so that has no value."]}]}], "note_on_the_runs": "A run of rough relaxations has up to four, with the time of all and the steps of the longest.", "run_times": ["rough r²SCAN relaxations of a search, in our DFT code, 14 runs (166 atoms): 458 to 1,632 s each on 4 vCPUs (AMD EPYC, Intel Xeon).", "rough r²SCAN bands, with their saddles and descents, in our DFT code, 37 runs (166 atoms): 238 to 5,755 s each on 4 vCPUs (AMD EPYC, Intel Xeon).", "r²SCAN saddle search and single point, in our DFT code, 7 runs (166 atoms): 342 to 743 s each on 8 vCPUs (AMD EPYC, Intel Xeon).", "a rough r²SCAN saddle and its descents, in our DFT code (166 atoms): 601 s on 4 vCPUs (Intel Xeon).", "single points in HSE06, DD-PBE0, HISS, with the search for lower states, in our DFT code, 12 runs (166 atoms): 45 to 128 s each on one H100.", "HSE06 saddle search and single point, in our DFT code, 6 runs (166 atoms): 37 to 63 s each on one H100.", "r²SCAN relaxation and single point, in our DFT code, 6 runs (166 atoms): 227 to 409 s each on 8 vCPUs (AMD EPYC).", "HSE06 relaxation and single point, in our DFT code, 6 runs (166 atoms): 25 to 37 s each on one H100.", "the whole cell's rough r²SCAN force constants, by finite differences, in our DFT code, 9 runs (166 atoms): 184 to 243 s each on one H100.", "single points in r²SCAN, HSE06, DD-PBE0, HISS, with the search for lower states, in our DFT code, 2 runs (166 atoms): 48 to 49 s each on one H100."]}